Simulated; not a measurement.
{"formula": "Mn(SO4)F", "space_group": "C2/c", "property": "electronic permittivity and Born charges", "method": {"name": "HSE06 perturbation theory, with the ions held, on the structure from r²SCAN+U (U = 1.7 eV on Mn), in its magnetic order", "program": "dft", "known_error": "In our tests of HSE06 on 15 magnetic insulators, beside four in which it gave no value or didn't finish, the electronic permittivity was typically 6% from the measured one, and no crystal's mean error was much over 10%, except in two compounds of Eu, whose values were 20 and 51% too high."}, "notes": ["The indices and the reflectance, at normal incidence, hold well below the gap and above the vibrations, and the polarisability is by Clausius and Mossotti's relation. A single permittivity is a mean over directions, and the single index and the reflectance follow from the mean electronic permittivity. The principal indices are listed lowest first, and the birefringence is their spread.", "Tensors have x along a and y in the plane of a and b, and a Born tensor is that of the atom at its site's listed position, with a row for each direction of the field. An element's sites are numbered in the structure's order.", "The structure's stability wasn't tested in HSE06.", "The remaining notes are on the crystal's structure and ground state.", "In our tests on oxides, the gap in r²SCAN with a U missed measured ones by 0.5 eV on average, and was about as often too wide as too narrow.", "r²SCAN+U can choose the wrong magnetic order, or give one to a crystal that really has none."], "caution": "Some of these results are doubtful; see the notes after them.", "structure": {"cell": {"a": 7.156, "b": 7.35, "c": 7.096, "beta": 117.62}, "sites": [["Mn", "4c", 0.25, 0.25, 0], ["S", "4e", 0, 0.1359, 0.25], ["O", "8f", 0.1, 0.2652, 0.1608], ["O", "8f", 0.1603, 0.0266, 0.4196], ["F", "4e", 0, 0.6753, 0.25]], "relaxed_in": "r²SCAN+U (U = 1.7 eV on Mn)", "starting_structure": "a calculated one, made by putting other elements into a structure from the Materials Project or the Crystallography Open Database and relaxing it with the learned potential PET-OMat"}, "values": {"electronic_permittivity": 3.24, "refractive_index": 1.8, "principal_refractive_indices": [1.655, 1.725, 2.001], "birefringence": 0.346, "reflectance_below_the_gap": 0.082, "electronic_polarisability_Å3_per_formula_unit": 8.44, "electronic_permittivity_tensor": [[3.71, 0, -0.47], [0, 2.74, 0], [-0.47, 0, 3.27]], "born_charges_e": [{"site": "Mn", "mean": 3.87, "tensor": [[4.47, 0.4, -0.49], [0.91, 3.06, -0.18], [-0.38, 0.21, 4.08]]}, {"site": "S", "mean": 4.57, "tensor": [[5.17, 0, -0.74], [0, 4.19, 0], [-0.94, 0, 4.36]]}, {"site": "O1", "mean": -2.02, "tensor": [[-3.08, -1.2, 1.33], [-0.81, -1.36, 0.42], [1.36, 0.66, -1.64]]}, {"site": "O2", "mean": -1.58, "tensor": [[-1.22, 0.43, -0.3], [0.45, -1.92, 0.76], [-0.25, 0.69, -1.61]]}, {"site": "F", "mean": -1.23, "tensor": [[-1.04, 0, -0.83], [0, -0.7, 0], [-0.9, 0, -1.95]]}]}, "ground_state": {"method": "r²SCAN+U", "program": "dft", "energy_above_hull_meV_per_atom": 16, "magnetic_order": "antiferromagnetic"}, "notes_on_the_results": {"notes": ["Where the gap without exact exchange is narrow or closed, as it is here, HSE06's electronic permittivity can be far off.", "The remaining notes are on the crystal's structure and ground state.", "The crystal lies 16 meV per atom above another structure of this formula, one built by analogy with a form of FeSO₄F, in space group P-1.", "In rougher runs, whose k-points may differ, another magnetic order lies only 1.8 meV per Mn above the one that is given, and has a gap in r²SCAN+U that is about 0.4 eV wider."]}, "run_times": {"this_property": ["HSE06 single point (28 atoms, 3×3×3 k-mesh, spin-polarised): 4.8 min on 16 vCPUs (Intel Xeon).", "HSE06 DFPT permittivity and Born charges with their ground state (28 atoms, 3×3×3 k-mesh, further k-points of its own for the field's response, spin-polarised): 7.3 min on 32 vCPUs (AMD EPYC).", "Together these used 5.2 vCPU-hours."]}}